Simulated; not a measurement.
{"formula": "Ta4WMn", "space_group": "P4/mmm", "property": "surface energy and work function", "of": {"face": "(1 0 0)", "terminations": ["Ta2W, with Ta2Mn at 1.58 Å beneath it as cut", "Ta2Mn, with Ta2W at 1.58 Å beneath it as cut"]}, "method": {"name": "r²SCAN on a slab", "program": "dft", "known_error": "In our r²SCAN tests, work functions were 0.2 eV too low on average and up to 0.7 (37 faces of 16 crystals), and five elements' mean surface energies within 21% of measurement; compounds' are untested."}, "notes": ["The slab has no spin, so any moment that Mn would take up at the face is left out.", "The surface stress is rough: in our test on one face of a metal, it went from 0.8 to 1.9 N/m with the mesh and the thickness.", "The cut breaks 25.8 Ta–Ta (2.87 to 3.17 Å), 12.9 Ta–Mn (2.69 Å), 12.9 Ta–W (2.76 Å) and 3.2 W–W (3.17 Å) bonds per nm², for the two new faces together.", "The slab's two sides differ, so its energy and stress are their means, and any pair of numbers is in the order of the terminations.", "The slab is bare and stoichiometric. A learned potential (PET-OMat) chose its cut and starting positions, from which r²SCAN relaxed it, with its middle held. A reconstruction may have been missed, and no other thickness was tried.", "The values leave out spin–orbit coupling."], "structure": {"cell": {"a": 3.166, "c": 9.799}, "sites": [["Ta", "2g", 0, 0, 0.3485], ["Ta", "2h", 0.5, 0.5, 0.1645], ["W", "1a", 0, 0, 0], ["Mn", "1d", 0.5, 0.5, 0.5]], "relaxed_in": "r²SCAN", "starting_structure": "a calculated one from the Alexandria database", "slab": {"atoms": 30, "thickness_A": 15.8, "surface_cell": {"a": 3.17, "b": 9.8, "gamma": 90.0}}}, "values": {"mean_surface_energy_J_per_m2": 3.34, "work_function_eV": [3.99, 3.91], "mean_tensile_surface_stress_averaged_over_directions_N_per_m": 2.1, "outer_atoms_move_out_from_slab_middle_A": [{"Ta": -0.15, "W": -0.17}, {"Ta": -0.04, "Mn": -0.39}]}, "ground_state": {"method": "r²SCAN", "program": "dft", "energy_above_hull_meV_per_atom": 29, "magnetic_order": "none"}, "notes_on_the_results": {"notes": ["Another cut of this face gives 3.36 J/m².", "Another cut of this face gives 3.33 J/m²."]}, "run_times": {"this_property": ["The learned potential PET-OMat, first guess at the structure, which DFT may not use (6 atoms): 7 s on 4 vCPUs (Intel Xeon).", "The learned potential PET-OMat, screening and relaxations of candidate slabs, 3 runs (at most 112 atoms): from 24 s (1 face) to 3.2 min (14 faces) on 16 vCPUs, summing to 4.8 min.", "r²SCAN relaxation in a fixed cell, 6 runs (cell with vacuum): from 13 s (12 atoms, 144 k-points, 4 steps) to 8.1 min (60 atoms, 24 k-points, 7 steps) on 16 vCPUs, summing to 16 min.", "r²SCAN single point, 7 runs: from 32 s (12 atoms, 1,134 k-points) to 3.8 min (60 atoms, 54 k-points, cell with vacuum) on 16 vCPUs (Intel Xeon), summing to 10 min.", "r²SCAN single point, 4 runs: from 18 s to 56 s (both of those: 6 atoms, 2,268 k-points) on 4 vCPUs, summing to 2.5 min.", "Together these used 8.4 vCPU-hours.", "These runs were for 6 cuts of its faces together."]}}